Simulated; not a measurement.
{"formula": "Li2PbGeSe4", "space_group": "Cm", "property": "relaxed structure and formation energy", "method": {"name": "r²SCAN", "program": "dft", "known_error": "On compounds other than oxides and halides in our tests, it missed measured formation enthalpies by 0.06 eV per atom and volumes by 1.6% on average. Its competing phases and elements may have used any of our builds. Put on one zero, their energies agreed within 0.13 meV per atom in nine of ten, but about one magnetic run in fifty ended in another state."}, "notes": ["A learned potential took the relaxation's first steps, and DFT finished it. No distortion of lower symmetry was looked for, except any that an order of spins or orbitals brings, so the crystal may be unstable against one.", "The values with spin–orbit coupling rest on a further run, with no atom moved. All the others leave it out. In our tests on four compounds of Pb, formation energies lay 0.12 eV per atom below measured enthalpies on average without the coupling, and 0.03 below with it.", "The hull is built from a list of measured and predicted phases of these elements, in the same method. Most of those were relaxed by a learned potential and then loosely by DFT, which in a few left the potential's cell as it was.", "Without spin–orbit coupling, which lowers free atoms of Tl, Pb, Bi and Po, the cohesive energy is too high.", "A label such as Se1 counts that element's sites, in the structure's order.", "The formation energy is relative to bcc Li, fcc Pb, diamond Ge and trigonal Se.", "Our list of phases has no other structure of this formula, so none was compared.", "Without spin–orbit coupling, the gap in r²SCAN of a compound of Pb, Bi or Po can be far wider than the real one, as it is in PbTe and Bi₂Te₃.", "With spin–orbit coupling a gap in r²SCAN is usually too narrow, so it needn't be nearer the real one than the gap without."], "values": {"formation_energy_eV_per_atom": -0.852, "energy_above_hull_meV_per_atom": 0, "cohesive_energy_eV_per_atom": 3.35, "band_gap_eV": 1.92, "gap_is_direct": false, "least_direct_gap_eV": 2.06, "density_g_per_cm3": 5.19, "volume_Å3_per_atom": 24.38, "magnetic_order": "none", "formation_energy_with_spin_orbit_eV_per_atom": -0.822, "band_gap_with_spin_orbit_eV": 1.4, "least_direct_gap_with_spin_orbit_eV": 1.5, "dimensions_of_bonding": 3, "is_polar": true, "nearest_neighbours_Å": {"Ge–Se": 2.35, "Li–Se": 2.58, "Pb–Se": 2.98}, "neighbours": {"Li": "4 Se (3 at 2.58 and 1 at 2.59 Å) [LiSe₄, with angles of 91, 94, 96 and 148°]", "Pb": "8 Se at 2.98 to 3.60 Å [PbSe₈ triangular dodecahedron]", "Ge": "4 Se (2 at 2.35, 1 at 2.36 and 1 at 2.37 Å) [GeSe₄ tetrahedron]", "Se1": "1 Ge at 2.37 Å, 2 Li at 2.58 Å and 2 Pb at 2.98 and 3.51 Å", "Se2": "1 Ge at 2.36 Å, 2 Li at 2.58 Å and 1 Pb at 3.08 Å", "Se3": "1 Ge at 2.35 Å, 2 Li at 2.58 and 2.59 Å and 2 Pb at 3.17 and 3.48 Å"}, "shortest_distances_of_other_pairs_Å": {"Li–Pb": 3.86, "Li–Ge": 3.96}, "lowest_mixture_of_other_formulas": [{"formula": "Li4GeSe4", "space_group": "P4_2/nmc", "share_of_atoms": 0.562, "formation_energy_eV_per_atom": -1.101, "structure_is_by_analogy": true}, {"formula": "Pb2GeSe4", "space_group": "P2_1/c", "share_of_atoms": 0.438, "formation_energy_eV_per_atom": -0.527, "structure_is_by_analogy": true}], "energy_above_that_mixture_meV_per_atom": -2}, "structure": {"cell": {"a": 8.241, "b": 9.706, "c": 6.35, "beta": 129.83}, "sites": [["Li", "4b", 0, 0.2494, 0], ["Pb", "2a", 0.0315, 0, 0.5395], ["Ge", "2a", 0.4948, 0, 0.4884], ["Se", "2a", 0.1362, 0, 0.0839], ["Se", "2a", 0.5135, 0, 0.8754], ["Se", "4b", 0.1625, 0.3003, 0.5002]], "relaxed_in": "r²SCAN", "before_relaxation": {"source": "a calculated one from the Open Quantum Materials Database", "space_group": "Cm", "cell": {"a": 8.276, "b": 9.743, "c": 6.384, "beta": 129.89}, "sites": [["Li", "4b", 0, 0.2494, 0], ["Pb", "2a", 0.0276, 0, 0.5359], ["Ge", "2a", 0.4956, 0, 0.4894], ["Se", "2a", 0.1338, 0, 0.0842], ["Se", "2a", 0.5159, 0, 0.8796], ["Se", "4b", 0.1649, 0.2994, 0.5001]]}}, "notes_on_the_results": {"notes": ["Through its 4 Se, Li shares edges with 4 Pb, and corners with 4 Li (Li–Se–Li 140 to 141°) and 4 Ge. Through its 8 Se, Pb shares edges with 8 Li and 2 Ge, and corners with 8 Pb and 4 Ge. Through its 4 Se, Ge shares edges with 2 Pb, and corners with 8 Li and 4 Pb.", "The relaxed crystal is itself among the listed phases, one from OQMD.", "No moments survive from a start with parallel spins.", "The band gap is indirect, from the zone-boundary point k = (1, 0, −0.5) to a point near k = (0.56, 0, −0.57). The least direct gap lies at the zone-boundary point k = (1, 0, −0.5). Here k is in the reciprocal axes of the conventional cell."]}, "run_times": {"relaxation_and_ground_state": ["The learned potential PET-MAD, first guess at the structure, which DFT may not use (8 atoms): 11 s on 4 vCPUs (Intel Xeon).", "r²SCAN single point, 3 runs (8 atoms): from 13 s (3×3×3 k-mesh) to 38 s (192 k-points) on 4 vCPUs (Intel Xeon), summing to 85 s.", "r²SCAN relaxation (8 atoms, 60 k-points, 7 steps): 18 s on 4 vCPUs (AMD EPYC).", "r²SCAN single point with band energies, 3 runs (8 atoms, 60 k-points): from 21 s (bands at 10 k-points) to 48 s (bands at 105 k-points) on 4 vCPUs (Intel Xeon), summing to 1.7 min.", "r²SCAN+SOC single point with band energies (8 atoms, 3×3×3 k-mesh, bands at 10 k-points): 33 s on 4 vCPUs (Intel Xeon).", "r²SCAN+SOC single point with band energies (8 atoms, 3×3×3 k-mesh, with a search for the band edges over many further k-points): 10 s on 16 vCPUs (AMD EPYC).", "Together these used 19 vCPU-minutes."]}}